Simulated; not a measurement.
{"formula": "Mg2Si", "space_group": "Pnma", "property": "Bader charges", "method": {"name": "r²SCAN, with Bader's analysis of the density", "program": "our DFT code", "known_error": "In our tests on over 100 crystals, our DFT code's and VASP's mean charges of an element differed by 0.01 e in the median, and by about 0.3 e at most, in perchlorates, where our DFT code's match a calculation with all the electrons."}, "notes": ["A Bader charge is not an oxidation state: in a salt it's usually smaller, and in an alloy it also counts how the atoms share the space.", "Our own script averages the atoms' charges, and gives any maximum of the density on a bond between two like atoms of a non-metal or metalloid to those atoms.", "Electrons between the atoms, as in an electride, count as an atom's unless the density has a maximum there."], "values": {"mean_charges_e": {"Mg": 1.55, "Si": -3.1}, "mean_basin_volumes_Å3": {"Mg": 6.9, "Si": 44.8}}, "structure": {"cell": {"a": 6.993, "b": 4.197, "c": 7.992}, "sites": [["Mg", "4c", 0.0315, 0.25, 0.1661], ["Mg", "4c", 0.1402, 0.25, 0.5612], ["Si", "4c", 0.253, 0.25, 0.8759]], "relaxed_in": "r²SCAN", "starting_structure": "a calculated one from the Open Quantum Materials Database"}, "ground_state": {"method": "r²SCAN", "program": "our DFT code", "energy_above_hull_meV_per_atom": 89, "magnetic_order": "none"}, "notes_on_the_results": {"notes": ["The remaining notes are on the crystal's structure and ground state.", "The crystal lies 89 meV per atom above another structure of this formula, a measured one (COD 1537740) in space group Fm-3m."]}, "run_times": {"this_property": ["Our DFT code, r²SCAN single point with Bader charges (12 atoms, 400 k-points): 8 s on 16 vCPUs (AMD EPYC)."]}}